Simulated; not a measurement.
{"formula": "ZrS2", "space_group": "P-3m1", "property": "the band gap in LAK, TASK, mTASK or HLE17, semilocal stand-ins for a hybrid", "method": {"name": "a meta-GGA made for gaps, starting from the crystal as relaxed in r²SCAN+rVV10", "program": "VASP 6.6.1", "settings": {"functional": "TASK"}, "run_in": "TASK", "in_general": "Each meta-GGA is self-consistent on the ground state's structure and magnetic order, without spin–orbit coupling. Against measured gaps, our mean signed errors for s–p semiconductors and for insulators over 4.5 eV were: TASK +0.1 and −0.5 eV, mTASK +0.4 and +0.5, LAK −0.2 and −2.4, HLE17 −0.3 and −1.7, and r²SCAN −0.6 and −2.5. All were low for oxides with empty d shells, and TASK averaged −0.7 in oxides and fluorides. VASP gives the levels, and our own scripts find the band edges. Any check in GPAW calls Libxc through a wrapper of our own for LAK and HLE17, and makes some of its PAW files afresh."}, "values": {"band_gap_in_TASK_in_eV": 1.65, "excess_of_the_least_direct_gap_over_the_band_gap_in_TASK_in_eV": 0.6}, "structure": {"cell": {"a": 3.674, "c": 5.86}, "sites": [["Zr", "1a", 0, 0, 0], ["S", "2d", "1/3", "2/3", 0.2462]], "relaxed_in": "r²SCAN+rVV10", "starting_structure": "a calculated one from the Materials Project"}, "notes_on_the_results": {"notes": ["Band gap in TASK, by VASP, on the structure that r²SCAN+rVV10 gave: 1.65 eV, indirect, from a point near k = (0.06, 0.03, 0) to L. The least direct gap is 2.25 eV, at Γ. Here k is in the reciprocal axes of the conventional cell.", "Band gap in r²SCAN+rVV10 itself, by our DFT code in the ground state: 1.16 eV, indirect, from a point near k = (0.06, 0.03, 0) to L."]}, "run_times": {"this_calculation": ["VASP, TASK ground state and band-edge search (3 atoms, 144 k-points): 55 s on 16 vCPUs (AMD EPYC)."]}}